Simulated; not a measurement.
{"material": "amorphous Si₆₇N₁₇H₁₆ at 2.361 g/cm³", "nominal_atomic_percent": {"H": 16.0, "N": 17.0, "Si": 67.0}, "how_its_cells_were_made": "Learned potentials (NEPs) cooled 6 melts of about 115 atoms (starting temperature 2900 to 3200 K) at 6.4 to 400 K/ps, at the stated density. Of several coolings of each, the amorphous one of lowest energy was annealed by the learned potential PET-MAD. The amorphous ones were 6 from NEP89. VASP, in r²SCAN+rVV10 without spin, then relaxed each glass's atoms at 0 K. Springs hindered gas molecules from forming while it was hot. The density is an input. So fast a quench leaves far more dangling bonds than a real film has, and the composition may really crystallise or unmix.", "cell": "Number 5 of 6. One cell's values scatter about the glass's.", "atoms_in_the_cell": {"H": 18, "N": 20, "Si": 77}, "structure": {"method": "A learned potential's quench, last relaxed in r²SCAN+rVV10 by our DFT code.", "cubic_cell_side_angstrom": 12.006, "positions_angstrom": {"H": [[5.65, 0.96, 8.57], [4.99, 9.63, 10.96], [7.66, 3.26, 6.52], [4.3, 4.77, 9.13], [4.05, 7.15, 10.03], [2.13, 6.41, 7.25], [6.47, 5.02, 7.99], [10.03, 8.99, 10.65], [10.38, 1.4, 3.01], [10.19, 0.12, 11.64], [3.34, 9.37, 10.75], [2.4, 4.64, 7.55], [0.2, 11.72, 9.57], [9.33, 10.99, 10.54], [10.54, 11.13, 8.24], [6.3, 10.29, 9.02], [10.54, 4.86, 11.43], [7.08, 2.86, 8.88]], "N": [[11.77, 1.83, 0.82], [11.89, 7.45, 8.44], [2.51, 2.58, 1.25], [8.63, 10.75, 9.84], [2.07, 4.48, 3.13], [3.01, 8.18, 5.52], [1.04, 8.33, 10.84], [4.88, 0.59, 11.72], [9.38, 8.87, 7.78], [10.07, 6.39, 2.17], [8.68, 4.31, 1.02], [4.59, 3.84, 6.72], [0.95, 1.89, 3.42], [7.35, 2.01, 11.42], [4.68, 6.7, 7.33], [11.22, 3.87, 2.51], [8.86, 4.17, 3.82], [4.01, 8.42, 2.63], [7.24, 3.32, 5.59], [2.57, 8.57, 8.33]], "Si": [[2.42, 10.3, 8.01], [1.35, 1.89, 0.18], [7.65, 10.24, 5.0], [9.35, 5.99, 6.32], [2.54, 1.7, 9.03], [11.29, 4.7, 6.73], [5.53, 2.67, 5.89], [6.61, 5.33, 10.79], [10.9, 2.59, 9.62], [8.53, 2.62, 0.6], [2.27, 9.14, 11.74], [5.8, 0.66, 7.12], [9.75, 1.17, 5.94], [2.66, 5.56, 4.44], [11.94, 10.7, 1.87], [5.77, 5.47, 2.49], [9.7, 4.69, 2.39], [6.35, 10.8, 3.17], [1.72, 11.44, 0.19], [6.15, 7.4, 6.61], [4.44, 0.1, 3.13], [1.39, 7.7, 9.27], [2.35, 2.81, 2.97], [9.62, 9.86, 1.86], [3.86, 5.81, 1.02], [6.6, 6.86, 4.25], [7.47, 5.61, 0.9], [9.86, 7.6, 11.13], [2.68, 7.81, 1.65], [7.01, 10.53, 10.32], [1.73, 9.22, 4.91], [0.36, 5.95, 5.08], [6.05, 8.84, 11.72], [8.97, 7.49, 1.28], [4.99, 5.07, 7.85], [10.1, 4.73, 10.0], [2.87, 3.99, 6.29], [11.73, 5.72, 8.74], [8.29, 7.45, 7.77], [0.43, 5.0, 3.02], [10.66, 7.56, 5.19], [3.13, 7.47, 7.1], [1.13, 3.14, 10.18], [4.39, 2.01, 10.69], [7.64, 1.66, 2.48], [4.94, 6.82, 11.17], [11.19, 11.48, 5.12], [1.13, 0.73, 4.72], [11.53, 2.18, 2.49], [0.78, 8.67, 2.79], [0.09, 6.98, 11.55], [5.08, 9.51, 1.76], [9.18, 10.53, 8.25], [8.43, 6.31, 9.79], [1.68, 11.65, 9.79], [8.54, 2.56, 4.41], [11.04, 8.44, 7.3], [5.55, 9.33, 5.57], [10.44, 1.59, 11.73], [4.19, 11.03, 6.54], [7.96, 11.82, 6.7], [4.21, 7.73, 4.24], [5.66, 3.12, 2.21], [3.89, 3.42, 0.56], [4.39, 2.25, 3.91], [11.28, 2.41, 7.29], [1.48, 5.49, 10.28], [6.49, 3.01, 10.26], [7.81, 5.04, 4.91], [6.65, 0.39, 11.68], [7.81, 11.53, 1.58], [4.0, 11.61, 0.9], [0.44, 10.19, 6.65], [1.59, 1.98, 6.72], [9.82, 9.64, 4.21], [2.88, 11.23, 4.57], [11.77, 6.83, 1.88]]}}, "density": {"method": "It's an input.", "g_per_cm3": 2.36}, "pressure": {"method": "The static pressure at that density, in r²SCAN+rVV10 by our DFT code.", "known_error": "It was within 1.5 GPa of VASP's in 19 films. It depends on the quench, and isn't a prediction of a deposited film's stress.", "gpa": 1.0}, "thermal_conductivity": {"method": "Calculated by the harmonic theory of Allen and Feldman, in r²SCAN+rVV10 without spin, by our plane-wave PAW DFT code. That relaxed the cell's atoms again at its volume, to 0.003 eV/Å, and found its force constants by perturbation theory, at 500 eV and the k-point (¼, ¼, ¼). They were interpolated to 4×4×4 wavevectors, with the long-ranged forces of the Born charges. A mode's diffusivity sums its couplings to the others by the heat flux, and we gave that sum's delta function a Gaussian's standard deviation of 1.2 meV, which is four spacings of the lower half of the modes. The modes have Bose–Einstein statistics, and the structure is frozen at every temperature. Anharmonicity, the long free paths of sound waves, any electrons' heat and a film's interfaces are left out.", "known_error": "It failed its check, and can read far too low. For 17 films of silicon nitride, silicon and carbon at room temperature, it gave a median 0.7 of the measured value, and 0.4 to 1.0 for eight in ten. It told them apart no better than one constant does. Hydrogenated silicon came out at a third of the measured value, and a bulk diamond-like carbon at under a tenth. Three carbon films read 0.8 to 1.5 at room temperature, and 0.4 to 0.9 at 100 K.", "cautions": ["Some of these results are doubtful; see the notes after them."], "at_300_k_w_per_m_k": 0.669, "along_x_y_and_z_at_300_k_w_per_m_k": [0.726, 0.67, 0.609], "by_temperature_w_per_m_k": {"100 K": 0.388, "150 K": 0.517, "200 K": 0.592, "250 K": 0.639, "300 K": 0.669, "400 K": 0.703, "500 K": 0.721, "600 K": 0.732}, "notes_on_the_results": {"cautions": ["In this cell, halving or doubling the Gaussian changes the value at 100 K by 16%."]}}, "dielectric_response": {"method": "Perturbation theory in r²SCAN+rVV10 by our DFT code, on a shifted 2×2×2 mesh, with the ions' part from the harmonic modes at Γ. One soft mode can dominate that part in a cell.", "known_error": "These weren't checked against measurements, and defect levels in a quenched cell's gap can inflate them. In 16 cells the electronic constant was a median 7% above that of a method in VASP, and the static one 11%.", "electronic_dielectric_constant": 13.4, "static_dielectric_constant": 16.2, "mean_born_charges_e": {"H": -0.54, "N": -3.21, "Si": 0.96}}, "run_times": ["r²SCAN+rVV10 relaxation, perturbation theory with a field and Allen–Feldman sums in our DFT code (115 atoms): 2,013 s on 16 vCPUs (AMD EPYC)."]}